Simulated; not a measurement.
{"formula": "C10H17NO3S", "space_group": "P-1", "property": "orbital make-up of the electronic states", "method": {"name": "r²SCAN+rVV10, with Löwdin's projections of the states", "program": "our DFT code", "known_error": "In our tests on 61 crystals, our DFT code and VASP agreed within 0.05 eV on a centre and 1 point on a share nine times in ten, but another choice of orbitals often changes a share by 10 to 60% of itself, and typically moves a centre by 0.1 eV, or by 0.3 for an early metal's d and 0.7 for a metal's p."}, "notes": ["Our DFT code projects the states on free atoms' orbitals, made orthogonal by Löwdin's method, and our own script averages over energy, so counts and shares are approximate.", "A shell's centre is the mean energy of the middle 80% of its filled states, over all its element's atoms, and its marks are the means around their 10% and 90% points. Its count includes its share of the bonds, so a formally empty shell has one too.", "What a shell has below the lowest energy that is counted, as in the 2s bands of N, O and F, is left out, so its count can be short.", "Energies are from the valence-band top, and states are counted down to −12 eV. A shell may have gaps between its marks, so its centre is a mean and needn't be a level. Weight in a distant band can pull a mark far out, and the centre too.", "The shares of the highest filled and the lowest empty state are means over any states that are degenerate with them. Those within 0.3 eV can differ, since a flatter band nearby can outweigh that state.", "The rest of the states lies in shells that aren't named, such as most elements' outer s, or in no orbital, as between the atoms.", "The remaining notes are on the crystal's structure and ground state.", "In a crystal of molecules, the gap in r²SCAN+rVV10 was typically 35 to 45% narrower than by G₀W₀ in our tests."], "structure": {"cell": {"a": 5.447, "b": 7.122, "c": 13.845, "alpha": 92.73, "beta": 93.61, "gamma": 93.65}, "sites": [["C", "2i", -0.0209, 0.2645, 0.0912], ["C", "2i", 0.0297, 0.2735, 0.2003], ["C", "2i", 0.2004, 0.6737, 0.7505], ["C", "2i", 0.2503, 0.1482, 0.5995], ["C", "2i", 0.2834, 0.7016, 0.3353], ["C", "2i", 0.3243, 0.2192, 0.4273], ["C", "2i", 0.3229, 0.1488, 0.6973], ["C", "2i", 0.36, 0.7014, 0.4331], ["C", "2i", 0.4063, 0.2234, 0.5326], ["C", "2i", 0.4423, 0.7765, 0.2702], ["H", "2i", 0.1025, 0.6076, 0.9319], ["H", "2i", 0.0895, 0.1375, 0.2231], ["H", "2i", 0.1482, 0.8556, 0.9328], ["H", "2i", 0.0675, 0.0895, 0.5744], ["H", "2i", 0.1002, 0.6457, 0.3098], ["H", "2i", 0.17, 0.6677, 0.6717], ["H", "2i", 0.1828, 0.3779, 0.2203], ["H", "2i", 0.1291, 0.2449, 0.4174], ["H", "2i", 0.1681, 0.2366, 0.9666], ["H", "2i", 0.1981, 0.0943, 0.7487], ["H", "2i", 0.2553, 0.5363, 0.7724], ["H", "2i", 0.2359, 0.6415, 0.4836], ["H", "2i", 0.3033, 0.133, 0.0609], ["H", "2i", 0.3546, 0.777, 0.7703], ["H", "2i", 0.3234, 0.3692, 0.0554], ["H", "2i", 0.3482, 0.0814, 0.3921], ["H", "2i", 0.4289, 0.3244, 0.3892], ["O", "2i", 0.0813, 0.7662, 0.1386], ["O", "2i", 0.4479, 0.6029, 0.1007], ["O", "2i", 0.4668, 0.9438, 0.1085], ["N", "2i", 0.2098, 0.2484, 0.0401], ["S", "2i", 0.3508, 0.7718, 0.1448]], "relaxed_in": "r²SCAN+rVV10", "starting_structure": "a measured one from the Crystallography Open Database"}, "values": {"filled_shells": {"C 2p": {"electrons_per_atom": 3.0, "centre_eV": -4.06, "lower_mark_eV": -8.3, "upper_mark_eV": -0.9}, "H 1s": {"electrons_per_atom": 0.7, "centre_eV": -5.03, "lower_mark_eV": -9.8, "upper_mark_eV": -2.2}, "O 2p": {"electrons_per_atom": 4.9, "centre_eV": -2.6, "lower_mark_eV": -6.3, "upper_mark_eV": -0.5}, "N 2p": {"electrons_per_atom": 4.0, "centre_eV": -6.98, "lower_mark_eV": -9.5, "upper_mark_eV": -3.7}, "S 3p": {"electrons_per_atom": 1.4, "centre_eV": -6.05, "lower_mark_eV": -9.0, "upper_mark_eV": -3.9}}, "shares_within_0.3_eV_of_the_valence_band_top_percent": {"C 2p": 71, "O 2p": 25, "H 1s": 4, "the rest": 1}, "shares_within_0.3_eV_of_the_conduction_band_bottom_percent": {"C 2p": 86, "H 1s": 3, "O 2p": 2, "S 3p": 1, "the rest": 7}, "shares_of_the_highest_filled_state_percent": {"C 2p": 78, "O 2p": 19, "H 1s": 3}, "shares_of_the_lowest_empty_state_percent": {"C 2p": 83, "H 1s": 4, "O 2p": 4, "S 3p": 2, "the rest": 7}}, "ground_state": {"method": "r²SCAN+rVV10", "program": "our DFT code", "energy_above_hull_meV_per_atom": 110, "magnetic_order": "none"}, "notes_on_the_results": {"notes": ["The remaining notes are on the crystal's structure and ground state.", "Its volume ends 7% smaller than in the measured structure from which it began. The calculation leaves out thermal and zero-point expansion."]}, "run_times": {"this_property": ["Our DFT code, r²SCAN+rVV10 single point with density of states (64 atoms, 60 k-points, 320-point k-mesh for the density of states): 1.9 min on 16 vCPUs (AMD EPYC)."]}}